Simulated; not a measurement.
{"formula": "Li2GeO3", "space_group": "Cmc2_1", "property": "the elastic constants, and the bulk, shear and Young's moduli", "method": {"name": "small strains, starting from the crystal as relaxed in r²SCAN+D3", "program": "our DFT code", "run_in": "r²SCAN+D3", "as_run": ["Our DFT code strained the relaxed crystal, in r²SCAN+D3."], "in_general": "The cell is strained slightly along each independent direction, its atoms are relaxed, and the elastic constants are read from the stresses, in the ground state's own method and magnetic order. The moduli are Hill's means for a dense polycrystal at 0 K. They say how a perfect crystal gives at first, and nothing of when it yields or breaks. Our DFT code, VASP or ABINIT gives the forces and stresses, and our own scripts fit the constants to them. Outside our DFT code they also relax the atoms, and they correct VASP's stress for its cutoff."}, "notes": ["Our DFT code strained the relaxed crystal, in r²SCAN+D3."], "structure": {"cell": {"a": 9.529, "b": 5.413, "c": 4.824}, "sites": [["Li", "8b", 0.1753, 0.159, 0], ["Ge", "4a", 0, 0.32, 0.4926], ["O", "4a", 0, 0.3639, 0.8652], ["O", "8b", 0.1539, 0.1803, 0.3975]], "relaxed_in": "r²SCAN+D3", "starting_structure": "a measured one from the Crystallography Open Database"}, "values": {"bulk_modulus_in_GPa": 80, "shear_modulus_in_GPa": 45, "Young's_modulus_in_GPa": 114}, "notes_on_the_results": {"notes": ["Elastic constants in GPa (atoms relaxed under strains of about 1%, x along a and y in the plane of a and b): C₁₁ = 139, C₁₂ = 51.0, C₁₃ = 52.7, C₂₂ = 128, C₂₃ = 49.2, C₃₃ = 144, C₄₄ = 56.6, C₅₅ = 47.5, C₆₆ = 38.2.", "A polycrystal, by Hill's mean: bulk modulus 79.5 GPa, shear modulus 45.2 GPa, Young's modulus 114 GPa, Poisson's ratio 0.26."]}, "run_times": {"this_calculation": ["Our DFT code, r²SCAN+D3 relaxation in a fixed cell for the elastic constants, 6 runs (12 atoms, 144 k-points): from 15 s (5 steps) to 20 s (6 steps) on 16 vCPUs (Intel Xeon), summing to 1.8 min.", "Our DFT code, r²SCAN+D3 relaxation in a fixed cell for the elastic constants (12 atoms, 144 k-points, 1 step): 32 s on 4 vCPUs (Intel Xeon).", "Together these used 30 vCPU-minutes."]}}